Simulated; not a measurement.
{"formula": "BaLu2O4", "space_group": "Pnma", "property": "core-level shift in X-ray photoemission", "of": {"line": "Ba 3d", "reference": "barium, in space group 229"}, "method": {"name": "r²SCAN without spin–orbit coupling, with a core electron taken out of one atom in a supercell of 84 atoms, and the valence electrons relaxed (ΔSCF). Our own script subtracts the reference crystal's result", "program": "VASP 6.6.1, with our DFT code and pydefect 0.10.1 for a charged supercell's images", "known_error": "In our tests on 16 lines of oxides with a gap, 11 shifts were 0.4 to 1.5 eV above the measured ones, by 1.1 on average, and the others, which were Ti's and those of the narrow-gap Bi₂O₂Se, were up to 0.8 below them."}, "notes": ["The hole leaves the supercell charged. The screening part includes a correction of +0.46 eV for its periodic images, with the electrons' permittivity of 4.1 to 4.2 that our DFT code gives in r²SCAN.", "Counted from the valence band's top, as the known error's measurements of such crystals are too, a shift tells as much of that top as of the atom's charge. Counted from the Fermi level, as most spectra are, the line would lie higher by up to that top's real distance from the conduction band. The top is r²SCAN's, whose error differs between kinds of state, so a small shift between two crystals with unlike tops may be the functional's.", "The f states of Lu are treated as ordinary bands, without spin–orbit coupling or a correction for their correlation. If they lie at the valence band's top, the energy, which is counted from there, is less sure than usual.", "A positive shift is a higher binding energy than the reference's. The initial-state part is from the level's depth in the ground state, and the screening part is positive where the hole is screened less well than in the reference. Satellites, vibrations and surfaces are left out.", "The level's depth is from the crystal's own cell, and the screening part from two runs of the supercell with the same settings, with the hole and without. There the hole's atom is a species of its own, and the others may have softer PAW files.", "The reference was calculated at its measured structure.", "The remaining notes are on the crystal's structure and ground state.", "The gap in r²SCAN is typically 20 to 30% too narrow, by our tests."], "caution": "The crystal's structure or ground state is in some doubt; see the notes after the results.", "values": {"binding_energy_from_the_valence_band_top_eV": 778.02, "binding_energy_shift_eV": -2.48, "initial_state_part_eV": -4.18, "screening_part_eV": 1.7, "counted_from": "the valence band's top", "reference_counted_from": "the Fermi level"}, "structure": {"cell": {"a": 10.3, "b": 3.379, "c": 11.931}, "sites": [["Ba", "4c", 0.2464, 0.25, 0.1499], ["Lu", "4c", 0.0724, 0.25, 0.3897], ["Lu", "4c", 0.0781, 0.25, 0.8922], ["O", "4c", 0.07, 0.25, 0.5738], ["O", "4c", 0.2907, 0.25, 0.8461], ["O", "4c", 0.3865, 0.25, 0.5179], ["O", "4c", 0.4805, 0.25, 0.2825]], "relaxed_in": "r²SCAN", "starting_structure": "a calculated one from the Materials Project"}, "ground_state": {"method": "r²SCAN", "program": "our DFT code", "energy_above_hull_meV_per_atom": 0, "magnetic_order": "none"}, "notes_on_the_results": {"notes": ["The remaining notes are on the crystal's structure and ground state.", "Learned potentials relaxed some other structures of this formula and put them higher, and DFT didn't calculate them, so one may still be lower."]}, "run_times": {"this_property": ["Our DFT code, r²SCAN DFPT permittivity and Born charges with their ground state (28 atoms, 24 k-points, 160-point k-mesh for the field's response in a reduced basis): 6.8 min on 16 vCPUs (AMD EPYC).", "pydefect, image-charge correction: 2 s on 4 vCPUs (AMD EPYC).", "Its runs, timed or not, include those on its reference."]}}